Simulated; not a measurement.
{"formula": "NiAu6", "space_group": "C2/m", "property": "Bader charges", "method": {"name": "r²SCAN, with Bader's analysis of the density", "program": "our DFT code", "known_error": "In our tests on over 100 crystals, our DFT code's and VASP's mean charges of an element differed by 0.01 e in the median, and by about 0.3 e at most, in perchlorates, where our DFT code's match a calculation with all the electrons."}, "notes": ["Sites are numbered by element in the order of the structure's list, and are given only where an element's atoms differ by 0.05 e or more.", "A Bader charge is not an oxidation state: in a salt it's usually smaller, and in an alloy it also counts how the atoms share the space.", "Our own script averages the atoms' charges, and gives any maximum of the density on a bond between two like atoms of a non-metal or metalloid to those atoms.", "Electrons between the atoms, as in an electride, count as an atom's unless the density has a maximum there.", "The values leave out spin–orbit coupling.", "The remaining notes are on the crystal's structure and ground state.", "r²SCAN can give a metal moments that are too large, or that the real one lacks, and can choose the wrong order."], "caution": "The crystal's structure or ground state is in some doubt; see the notes after the results.", "values": {"mean_charges_e": {"Ni": 0.43, "Au": -0.07}, "charges_of_unlike_sites_e": {"Au1": -0.06, "Au2": -0.12, "Au3": -0.04}, "mean_basin_volumes_Å3": {"Ni": 11.7, "Au": 17.6}}, "structure": {"cell": {"a": 7.5, "b": 4.848, "c": 7.425, "beta": 119.41}, "sites": [["Ni", "2a", 0, 0, 0], ["Au", "4i", 0.1368, 0, 0.4163], ["Au", "4i", 0.29, 0, 0.863], ["Au", "4i", 0.421, 0, 0.2805]], "relaxed_in": "r²SCAN", "starting_structure": "a calculated one from the Alexandria database"}, "ground_state": {"method": "r²SCAN", "program": "our DFT code", "energy_above_hull_meV_per_atom": 78, "magnetic_order": "antiferromagnetic"}, "notes_on_the_results": {"notes": ["The remaining notes are on the crystal's structure and ground state.", "The crystal's relaxation began in space group R-3m with 7 atoms in the primitive cell, and didn't keep that symmetry.", "Against the structure on which the magnetic orders were first compared, the lowest one's relaxation strains the crystal by up to 12.2% and shifts atoms by up to 0.05 Å."]}, "run_times": {"this_property": ["Our DFT code, r²SCAN single point with Bader charges, 2 runs (14 atoms, 800 k-points, spin-polarised): 2.5 to 2.9 min each on 16 vCPUs (AMD EPYC)."]}}